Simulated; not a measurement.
{"material": "monolayer phosphorene on Mg(0001)", "family": "contacts to monolayer semiconductors", "design": {"channel": "phosphorene", "contact": "Mg", "face": null}, "system": "monolayer phosphorene on Mg(0001)", "channel": "phosphorene", "contact": "Mg", "contact_structure": "hcp", "contact_face": "(0001)", "method": "One unstrained sheet on a slab of the contact, relaxed in r²SCAN+rVV10 by our DFT code, with 0.1 eV of Gaussian smearing, from a structure that the learned potential PET-MAD had chosen and relaxed. The free sheet's HSE06 band edges, with spin–orbit shifts from r²SCAN in VASP, are placed by the electrostatic potential at the sheet's innermost atoms. The values are the cells' weighted mean.", "check_against_measurements": {"summary": "Against published spectra of 18 monolayers on clean conductors (such as those of Bruix et al.), hole barriers were 0.20 eV off (root mean square, and 0.64 at worst), and the change from one channel to another 0.13 eV off, while three monolayer transistors' electron barriers (Xing et al. and Liu et al.) were 0.16 to 0.63 eV under the calculated ones. The change from one contact to another is much less sure: in those spectra it was 0.23 eV off, no better than predicting no change (0.20), and in devices, mostly of thicker flakes that were calculated as one sheet, it was 0.34 eV off against 0.42, a gain that rests on one laboratory's series, with only 5 of 14 large calculated changes measured at half their size or more. One more measured contact gave no result, as its relaxation didn't settle. A later comparison, with one spectrum each of MoSSe, WSSe, PtTe₂, phosphorene, arsenene and PbI₂ (such as that of Sakano et al.), was worse: their hole barriers were 0.38 eV off (0.73 for phosphorene), and a change of channel 0.41 eV, against 0.73 for predicting none. Beyond those, only the dichalcogenides of Mo and W, PtSe₂, InSe and GaSe were compared. The other properties, the metallic compounds and most of the other contacts weren't.", "properties": {"electron barrier": {"bar": "missed, with an error of 0.23 eV in a change of contact in spectra, against 0.20 for predicting no change, though it met the bar in devices and, over all the spectra, for a change of channel", "least_change_taken_as_resolved": "0.45 eV"}, "hole barrier": {"bar": "missed, with an error of 0.23 eV in a change of contact in spectra, against 0.20 for predicting no change, though it met the bar in devices and, over all the spectra, for a change of channel", "least_change_taken_as_resolved": "0.45 eV"}}, "failed": {"a barrier's change between two contacts, against spectra": "an error in a change of 0.23 eV, against a bar of 0.40 and 0.20 for predicting no change, though it beat that against devices"}}, "limits": "This is an ideal, clean and static contact to an undoped sheet, unlike a metal that is evaporated straight onto one. The free sheet's edges are moved rigidly, which leaves out the contact's screening of the gap and the mixing of their states. Barriers read from transistors can be far lower. Only pure Fe, Co and Ni have spin, and no charge density wave is looked for, though a contact's free top layer can relax into one. The sheet can shift one thin slab's work function by up to about 0.3 eV.", "caution": "Some of these results are doubtful; see the notes after them.", "definitions": "The electron barrier is the sheet's conduction edge less the Fermi level, and the hole barrier the Fermi level less its valence edge. The spacing is between the two facing planes of atoms. The work of separation parts the two without letting either relax.", "free_sheet": {"structure": "black phosphorus", "lattice_A": [3.287, 4.587], "ionisation_energy_eV": 5.432, "electron_affinity_eV": 3.915}, "values": {"electron_barrier_eV": 0.316, "hole_barrier_eV": 1.202, "work_function_of_slab_underside_eV": 3.841, "vacuum_level_change_on_adding_sheet_eV": 0.653, "rigid_work_of_separation_J_per_m2": 0.768, "spacing_between_outer_planes_A": 2.644}, "cells": [{"contact_thickness": "4 planes", "contact_strains": [0.0228, -0.0345], "area_A2": 120.59, "weight": 0.5, "values": {"electron_barrier_eV": 0.323, "hole_barrier_eV": 1.194, "work_function_of_slab_underside_eV": 3.832, "vacuum_level_change_on_adding_sheet_eV": 0.675, "rigid_work_of_separation_J_per_m2": 0.774, "spacing_between_outer_planes_A": 2.643}, "largest_force_eV_per_A": 0.018, "structure_from_learned_potential": {"cell_A": [[-9.86, -4.587, 0.0], [6.573, -9.173, 0.0], [0.0, 0.0, 26.637]], "symbols": ["P", "P", "P", "P", "P", "P", "P", "P", "P", "P", "P", "P", "P", "P", "P", "P", "P", "P", "P", "P", "P", "P", "P", "P", "P", "P", "P", "P", "P", "P", "P", "P", "Mg", "Mg", "Mg", "Mg", "Mg", "Mg", "Mg", "Mg", "Mg", "Mg", "Mg", "Mg", "Mg", "Mg", "Mg", "Mg", "Mg", "Mg", "Mg", "Mg", "Mg", "Mg", "Mg", "Mg", "Mg", "Mg", "Mg", "Mg", "Mg", "Mg", "Mg", "Mg", "Mg", "Mg", "Mg", "Mg", "Mg", "Mg", "Mg", "Mg", "Mg", "Mg", "Mg", "Mg", "Mg", "Mg", "Mg", "Mg", "Mg", "Mg", "Mg", "Mg", "Mg", "Mg", "Mg", "Mg"], "positions_A": [[-15.789, -7.985, 19.559], [-14.155, -6.53, 19.598], [-14.147, -5.752, 17.435], [-15.77, -4.243, 17.394], [-12.465, -12.492, 19.547], [-10.816, -11.061, 19.52], [-10.816, -10.168, 17.395], [-12.468, -8.698, 17.44], [-12.476, -7.947, 19.625], [-10.841, -6.485, 19.612], [-10.847, -5.76, 17.42], [-12.492, -4.274, 17.371], [-9.196, -12.521, 19.52], [-7.543, -11.094, 19.514], [-7.545, -10.182, 17.404], [-9.171, -8.686, 17.474], [-9.164, -7.906, 19.637], [-7.525, -6.454, 19.582], [-7.539, -5.717, 17.372], [-9.205, -4.254, 17.348], [-9.219, -3.404, 19.518], [-7.578, -1.962, 19.552], [-7.573, -1.122, 17.413], [-9.185, 0.398, 17.412], [-5.925, -12.555, 19.508], [-4.275, -11.125, 19.521], [-4.276, -10.235, 17.403], [-5.886, -8.716, 17.44], [-5.875, -7.893, 19.592], [-4.233, -6.451, 19.543], [-4.236, -5.628, 17.372], [-5.91, -4.178, 17.355], [0.008, 0.099, 14.696], [-4.938, -2.267, 14.97], [-1.893, -2.576, 15.074], [1.157, -2.863, 15.013], [-6.818, -4.847, 14.682], [-3.78, -5.208, 14.691], [-0.732, -5.535, 14.709], [2.326, -5.854, 14.734], [-5.662, -7.795, 14.862], [-2.598, -8.111, 14.793], [0.473, -8.428, 14.747], [3.533, -8.75, 14.716], [-4.466, -10.755, 14.763], [-1.405, -11.076, 14.824], [-8.451, -5.679, 12.228], [-3.521, -3.385, 12.228], [-0.47, -3.713, 12.228], [2.582, -4.04, 12.228], [-5.4, -6.006, 12.228], [-2.348, -6.334, 12.228], [0.704, -6.661, 12.228], [3.756, -6.989, 12.228], [-4.226, -8.955, 12.228], [-1.174, -9.282, 12.228], [1.878, -9.61, 12.228], [4.93, -9.938, 12.228], [-3.052, -11.903, 12.228], [0.0, -12.231, 12.228], [0.0, 0.0, 9.624], [-4.93, -2.293, 9.624], [-1.878, -2.621, 9.624], [1.174, -2.948, 9.624], [-6.808, -4.914, 9.624], [-3.756, -5.242, 9.624], [-0.704, -5.569, 9.624], [2.348, -5.897, 9.624], [-5.634, -7.863, 9.624], [-2.582, -8.19, 9.624], [0.47, -8.518, 9.624], [3.521, -8.846, 9.624], [-4.46, -10.811, 9.624], [-1.409, -11.139, 9.624], [-8.451, -5.679, 7.0], [-3.521, -3.385, 7.0], [-0.47, -3.713, 7.0], [2.582, -4.04, 7.0], [-5.4, -6.006, 7.0], [-2.348, -6.334, 7.0], [0.704, -6.661, 7.0], [3.756, -6.989, 7.0], [-4.226, -8.955, 7.0], [-1.174, -9.282, 7.0], [1.878, -9.61, 7.0], [4.93, -9.938, 7.0], [-3.052, -11.903, 7.0], [0.0, -12.231, 7.0]]}, "structure_after_dft": {"cell_A": [[-9.86, -4.587, 0.0], [6.573, -9.173, 0.0], [0.0, 0.0, 26.637]], "symbols": ["P", "P", "P", "P", "P", "P", "P", "P", "P", "P", "P", "P", "P", "P", "P", "P", "P", "P", "P", "P", "P", "P", "P", "P", "P", "P", "P", "P", "P", "P", "P", "P", "Mg", "Mg", "Mg", "Mg", "Mg", "Mg", "Mg", "Mg", "Mg", "Mg", "Mg", "Mg", "Mg", "Mg", "Mg", "Mg", "Mg", "Mg", "Mg", "Mg", "Mg", "Mg", "Mg", "Mg", "Mg", "Mg", "Mg", "Mg", "Mg", "Mg", "Mg", "Mg", "Mg", "Mg", "Mg", "Mg", "Mg", "Mg", "Mg", "Mg", "Mg", "Mg", "Mg", "Mg", "Mg", "Mg", "Mg", "Mg", "Mg", "Mg", "Mg", "Mg", "Mg", "Mg", "Mg", "Mg"], "positions_A": [[-15.784, -7.975, 19.633], [-14.15, -6.501, 19.641], [-14.151, -5.785, 17.429], [-15.766, -4.246, 17.384], [-12.452, -12.49, 19.56], [-10.802, -11.043, 19.552], [-10.808, -10.134, 17.406], [-12.459, -8.64, 17.462], [-12.473, -7.938, 19.667], [-10.832, -6.462, 19.655], [-10.838, -5.792, 17.43], [-12.486, -4.286, 17.373], [-9.191, -12.527, 19.533], [-7.536, -11.09, 19.54], [-7.537, -10.162, 17.404], [-9.153, -8.632, 17.462], [-9.158, -7.906, 19.657], [-7.515, -6.435, 19.64], [-7.518, -5.72, 17.423], [-9.198, -4.252, 17.384], [-9.218, -3.41, 19.575], [-7.584, -1.945, 19.598], [-7.577, -1.14, 17.411], [-9.175, 0.415, 17.4], [-5.923, -12.569, 19.535], [-4.278, -11.121, 19.557], [-4.273, -10.233, 17.402], [-5.871, -8.68, 17.428], [-5.862, -7.892, 19.61], [-4.219, -6.431, 19.59], [-4.225, -5.601, 17.41], [-5.908, -4.139, 17.423], [0.009, 0.082, 14.704], [-4.924, -2.238, 14.87], [-1.884, -2.582, 14.968], [1.155, -2.902, 14.903], [-6.813, -4.859, 14.717], [-3.779, -5.212, 14.704], [-0.731, -5.538, 14.703], [2.331, -5.854, 14.719], [-5.66, -7.815, 14.809], [-2.595, -8.125, 14.756], [0.472, -8.438, 14.721], [3.531, -8.759, 14.701], [-4.462, -10.755, 14.743], [-1.399, -11.069, 14.783], [-8.451, -5.679, 12.205], [-3.521, -3.385, 12.205], [-0.47, -3.713, 12.205], [2.582, -4.04, 12.205], [-5.4, -6.006, 12.205], [-2.348, -6.334, 12.205], [0.704, -6.661, 12.205], [3.756, -6.989, 12.205], [-4.226, -8.955, 12.205], [-1.174, -9.282, 12.205], [1.878, -9.61, 12.205], [4.93, -9.938, 12.205], [-3.052, -11.903, 12.205], [0.0, -12.231, 12.205], [0.0, 0.0, 9.626], [-4.93, -2.293, 9.626], [-1.878, -2.621, 9.626], [1.174, -2.948, 9.626], [-6.808, -4.914, 9.626], [-3.756, -5.242, 9.626], [-0.704, -5.569, 9.626], [2.348, -5.897, 9.626], [-5.634, -7.863, 9.626], [-2.582, -8.19, 9.626], [0.47, -8.518, 9.626], [3.521, -8.846, 9.626], [-4.46, -10.811, 9.626], [-1.409, -11.139, 9.626], [-8.451, -5.679, 7.016], [-3.521, -3.385, 7.016], [-0.47, -3.713, 7.016], [2.582, -4.04, 7.016], [-5.4, -6.006, 7.016], [-2.348, -6.334, 7.016], [0.704, -6.661, 7.016], [3.756, -6.989, 7.016], [-4.226, -8.955, 7.016], [-1.174, -9.282, 7.016], [1.878, -9.61, 7.016], [4.93, -9.938, 7.016], [-3.052, -11.903, 7.016], [0.0, -12.231, 7.016]]}}, {"contact_thickness": "5 planes", "contact_strains": [0.0228, -0.0345], "area_A2": 120.59, "weight": 0.5, "values": {"electron_barrier_eV": 0.308, "hole_barrier_eV": 1.209, "work_function_of_slab_underside_eV": 3.851, "vacuum_level_change_on_adding_sheet_eV": 0.63, "rigid_work_of_separation_J_per_m2": 0.763, "spacing_between_outer_planes_A": 2.646}, "largest_force_eV_per_A": 0.012, "structure_from_learned_potential": {"cell_A": [[-9.86, -4.587, 0.0], [6.573, -9.173, 0.0], [0.0, 0.0, 29.234]], "symbols": ["P", "P", "P", "P", "P", "P", "P", "P", "P", "P", "P", "P", "P", "P", "P", "P", "P", "P", "P", "P", "P", "P", "P", "P", "P", "P", "P", "P", "P", "P", "P", "P", "Mg", "Mg", "Mg", "Mg", "Mg", "Mg", "Mg", "Mg", "Mg", "Mg", "Mg", "Mg", "Mg", "Mg", "Mg", "Mg", "Mg", "Mg", "Mg", "Mg", "Mg", "Mg", "Mg", "Mg", "Mg", "Mg", "Mg", "Mg", "Mg", "Mg", "Mg", "Mg", "Mg", "Mg", "Mg", "Mg", "Mg", "Mg", "Mg", "Mg", "Mg", "Mg", "Mg", "Mg", "Mg", "Mg", "Mg", "Mg", "Mg", "Mg", "Mg", "Mg", "Mg", "Mg", "Mg", "Mg", "Mg", "Mg", "Mg", "Mg", "Mg", "Mg", "Mg", "Mg", "Mg", "Mg", "Mg", "Mg", "Mg", "Mg"], "positions_A": [[-4.904, -15.691, 22.111], [-3.252, -14.264, 22.107], [-3.254, -13.359, 19.995], [-4.872, -11.852, 20.054], [-1.595, -20.273, 22.234], [0.041, -18.812, 22.203], [0.027, -18.09, 20.004], [-1.622, -16.61, 19.962], [-1.63, -15.721, 22.106], [0.017, -14.289, 22.126], [0.019, -13.414, 20.001], [-1.592, -11.896, 20.022], [1.714, -20.234, 22.214], [3.353, -18.784, 22.16], [3.339, -18.021, 19.96], [1.663, -16.571, 19.942], [1.648, -15.74, 22.126], [3.287, -14.297, 22.165], [3.296, -13.475, 20.019], [1.684, -11.955, 19.998], [1.688, -11.072, 22.127], [3.339, -9.643, 22.106], [3.337, -8.741, 19.989], [1.692, -7.264, 20.055], [4.992, -20.23, 22.167], [6.636, -18.791, 22.122], [6.633, -17.941, 19.969], [4.965, -16.483, 19.97], [4.947, -15.726, 22.177], [6.582, -14.27, 22.213], [6.587, -13.509, 20.044], [4.958, -12.008, 19.987], [-0.015, 0.045, 17.338], [-4.936, -2.212, 17.366], [-1.87, -2.53, 17.334], [1.183, -2.853, 17.307], [-6.809, -4.856, 17.377], [-3.755, -5.186, 17.458], [-0.721, -5.55, 17.626], [2.327, -5.834, 17.67], [-5.633, -7.771, 17.288], [-2.602, -8.135, 17.277], [0.44, -8.49, 17.29], [3.494, -8.808, 17.31], [-4.485, -10.73, 17.548], [-1.433, -11.07, 17.426], [-8.451, -5.679, 14.827], [-3.521, -3.385, 14.827], [-0.47, -3.713, 14.827], [2.582, -4.04, 14.827], [-5.4, -6.006, 14.827], [-2.348, -6.334, 14.827], [0.704, -6.661, 14.827], [3.756, -6.989, 14.827], [-4.226, -8.955, 14.827], [-1.174, -9.282, 14.827], [1.878, -9.61, 14.827], [4.93, -9.938, 14.827], [-3.052, -11.903, 14.827], [0.0, -12.231, 14.827], [0.0, 0.0, 12.232], [-4.93, -2.293, 12.232], [-1.878, -2.621, 12.232], [1.174, -2.948, 12.232], [-6.808, -4.914, 12.232], [-3.756, -5.242, 12.232], [-0.704, -5.569, 12.232], [2.348, -5.897, 12.232], [-5.634, -7.863, 12.232], [-2.582, -8.19, 12.232], [0.47, -8.518, 12.232], [3.521, -8.846, 12.232], [-4.46, -10.811, 12.232], [-1.409, -11.139, 12.232], [-8.451, -5.679, 9.627], [-3.521, -3.385, 9.627], [-0.47, -3.713, 9.627], [2.582, -4.04, 9.627], [-5.4, -6.006, 9.627], [-2.348, -6.334, 9.627], [0.704, -6.661, 9.627], [3.756, -6.989, 9.627], [-4.226, -8.955, 9.627], [-1.174, -9.282, 9.627], [1.878, -9.61, 9.627], [4.93, -9.938, 9.627], [-3.052, -11.903, 9.627], [0.0, -12.231, 9.627], [0.0, 0.0, 7.0], [-4.93, -2.293, 7.0], [-1.878, -2.621, 7.0], [1.174, -2.948, 7.0], [-6.808, -4.914, 7.0], [-3.756, -5.242, 7.0], [-0.704, -5.569, 7.0], [2.348, -5.897, 7.0], [-5.634, -7.863, 7.0], [-2.582, -8.19, 7.0], [0.47, -8.518, 7.0], [3.521, -8.846, 7.0], [-4.46, -10.811, 7.0], [-1.409, -11.139, 7.0]]}, "structure_after_dft": {"cell_A": [[-9.86, -4.587, 0.0], [6.573, -9.173, 0.0], [0.0, 0.0, 29.234]], "symbols": ["P", "P", "P", "P", "P", "P", "P", "P", "P", "P", "P", "P", "P", "P", "P", "P", "P", "P", "P", "P", "P", "P", "P", "P", "P", "P", "P", "P", "P", "P", "P", "P", "Mg", "Mg", "Mg", "Mg", "Mg", "Mg", "Mg", "Mg", "Mg", "Mg", "Mg", "Mg", "Mg", "Mg", "Mg", "Mg", "Mg", "Mg", "Mg", "Mg", "Mg", "Mg", "Mg", "Mg", "Mg", "Mg", "Mg", "Mg", "Mg", "Mg", "Mg", "Mg", "Mg", "Mg", "Mg", "Mg", "Mg", "Mg", "Mg", "Mg", "Mg", "Mg", "Mg", "Mg", "Mg", "Mg", "Mg", "Mg", "Mg", "Mg", "Mg", "Mg", "Mg", "Mg", "Mg", "Mg", "Mg", "Mg", "Mg", "Mg", "Mg", "Mg", "Mg", "Mg", "Mg", "Mg", "Mg", "Mg", "Mg", "Mg"], "positions_A": [[-4.896, -15.699, 22.121], [-3.242, -14.258, 22.131], [-3.242, -13.343, 19.997], [-4.851, -11.803, 20.049], [-1.59, -20.26, 22.259], [0.055, -18.787, 22.245], [0.05, -18.114, 20.024], [-1.609, -16.618, 19.969], [-1.624, -15.733, 22.132], [0.017, -14.278, 22.157], [0.025, -13.417, 19.998], [-1.574, -11.863, 20.014], [1.722, -20.236, 22.236], [3.366, -18.767, 22.214], [3.364, -18.014, 20.01], [1.675, -16.555, 19.985], [1.657, -15.734, 22.179], [3.29, -14.266, 22.204], [3.298, -13.493, 20.012], [1.695, -11.939, 19.991], [1.702, -11.072, 22.141], [3.355, -9.628, 22.134], [3.349, -8.71, 19.999], [1.708, -7.203, 20.062], [5.01, -20.229, 22.185], [6.654, -18.77, 22.166], [6.645, -17.906, 20.003], [4.971, -16.433, 20.03], [4.955, -15.707, 22.237], [6.594, -14.233, 22.241], [6.592, -13.54, 20.029], [4.968, -12.008, 19.975], [-0.006, 0.046, 17.318], [-4.933, -2.216, 17.337], [-1.868, -2.531, 17.306], [1.189, -2.856, 17.292], [-6.799, -4.851, 17.347], [-3.74, -5.171, 17.4], [-0.699, -5.52, 17.503], [2.342, -5.846, 17.556], [-5.624, -7.78, 17.298], [-2.591, -8.142, 17.301], [0.447, -8.489, 17.291], [3.501, -8.809, 17.297], [-4.48, -10.759, 17.461], [-1.428, -11.081, 17.383], [-8.451, -5.679, 14.794], [-3.521, -3.385, 14.794], [-0.47, -3.713, 14.794], [2.582, -4.04, 14.794], [-5.4, -6.006, 14.794], [-2.348, -6.334, 14.794], [0.704, -6.661, 14.794], [3.756, -6.989, 14.794], [-4.226, -8.955, 14.794], [-1.174, -9.282, 14.794], [1.878, -9.61, 14.794], [4.93, -9.938, 14.794], [-3.052, -11.903, 14.794], [0.0, -12.231, 14.794], [0.0, 0.0, 12.222], [-4.93, -2.293, 12.222], [-1.878, -2.621, 12.222], [1.174, -2.948, 12.222], [-6.808, -4.914, 12.222], [-3.756, -5.242, 12.222], [-0.704, -5.569, 12.222], [2.348, -5.897, 12.222], [-5.634, -7.863, 12.222], [-2.582, -8.19, 12.222], [0.47, -8.518, 12.222], [3.521, -8.846, 12.222], [-4.46, -10.811, 12.222], [-1.409, -11.139, 12.222], [-8.451, -5.679, 9.642], [-3.521, -3.385, 9.642], [-0.47, -3.713, 9.642], [2.582, -4.04, 9.642], [-5.4, -6.006, 9.642], [-2.348, -6.334, 9.642], [0.704, -6.661, 9.642], [3.756, -6.989, 9.642], [-4.226, -8.955, 9.642], [-1.174, -9.282, 9.642], [1.878, -9.61, 9.642], [4.93, -9.938, 9.642], [-3.052, -11.903, 9.642], [0.0, -12.231, 9.642], [0.0, 0.0, 7.033], [-4.93, -2.293, 7.033], [-1.878, -2.621, 7.033], [1.174, -2.948, 7.033], [-6.808, -4.914, 7.033], [-3.756, -5.242, 7.033], [-0.704, -5.569, 7.033], [2.348, -5.897, 7.033], [-5.634, -7.863, 7.033], [-2.582, -8.19, 7.033], [0.47, -8.518, 7.033], [3.521, -8.846, 7.033], [-4.46, -10.811, 7.033], [-1.409, -11.139, 7.033]]}}], "notes_on_the_results": {"known_limit": "For monolayer phosphorene on Mg(0001), the barriers depend on where in the sheet its HSE06 edges are lined up. If r²SCAN+rVV10's potential is read at the face that is away from the contact, in place of the innermost atoms, the electron barrier is about 0.13 eV higher, and the hole barrier as much lower, which is 9% of the sheet's gap. Which reading is the better is untested here, so that is an uncertainty, and not a correction. Both come from the same runs of our DFT code, and differ because the contact doesn't shift the potential evenly through the sheet.", "notes": ["in the slab's own method the sheet's conduction edge lies at +0.05 eV from the Fermi level, so with 0.1 eV of smearing electrons enter that band and hold the Fermi level there; the electron barrier uses HSE06's edge with its spin–orbit shift, which lies at +0.26 eV from that one"]}, "run_times": ["starting structure from the learned potential PET-MAD, 2 runs (88 to 102 atoms): 42 to 47 s each on 16 vCPUs (AMD EPYC).", "r²SCAN+rVV10 relaxation in our DFT code (88 atoms): 218 s on 16 vCPUs (AMD EPYC).", "r²SCAN+rVV10 single point in our DFT code, 2 runs (88 to 102 atoms): 57 to 71 s each on 60 vCPUs (AMD EPYC).", "r²SCAN+rVV10 single points on the whole and its two parts in our DFT code (88 atoms): 95 s on 16 vCPUs (AMD EPYC).", "r²SCAN+rVV10 relaxation in our DFT code (102 atoms): 133 s on 60 vCPUs (AMD EPYC).", "r²SCAN+rVV10 single points on the whole and its two parts in our DFT code (102 atoms): 92 s on 60 vCPUs (AMD EPYC)."]}